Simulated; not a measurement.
{"series": "Ions by the loss of X from Cu(NCMe)X, in the gas", "what_changes": "the ligand X", "about": "These values are gathered from the members' own records, and the series may have further members that aren't given here. A pair of members is compared in the methods that have both. The methods disagree on it if two put it in opposite orders, each by more than any stated margin, and it's otherwise too close to tell if one is within that margin. Signs are counted likewise. A percentage is null where the mean size is within the margin. Agreement between methods doesn't show that they're right.", "quantities": [{"quantity": "the threshold at 0 K of dissociative attachment, with the electron on what is lost, in eV", "methods_and_checks": ["A threshold is the least energy that an electron has to bring for the parts at rest, with no barrier or resonance calculated, and a negative one means that the step gives out energy. Single points in PySCF, in a triple-zeta basis with diffuse functions (quadruple zeta for CCSD(T)), on ωB97X-D3(BJ) structures, with a shared spin–orbit shift and, unless the value is vertical, zero-point energy. A member may never have been made. Each ion has the lowest form that any start reached. Other isomers weren't searched for, and may lie lower. Thresholds of attachment aren't checked against measurements."], "members": [{"member": "e⁻ + CuCp(NCMe) → Cu(NCMe) + Cp⁻ (X = Cp)", "ωB97M-V": 1.63, "PBE0-D3(BJ)": 1.6, "r²SCAN-D4": 1.77, "B2GP-PLYP-D3(BJ)": 1.74}, {"member": "e⁻ + CuCl(NCMe) → Cu(NCMe) + Cl⁻ (X = Cl)", "ωB97M-V": 1.53, "PBE0-D3(BJ)": 1.52, "r²SCAN-D4": 1.61, "B2GP-PLYP-D3(BJ)": 1.63, "CCSD(T)": 1.67}, {"member": "e⁻ + Cu(acac)(NCMe) → Cu(NCMe) + acac⁻ (X = acac, acetylacetonato)", "ωB97M-V": 1.43, "PBE0-D3(BJ)": 1.39, "r²SCAN-D4": 1.57, "B2GP-PLYP-D3(BJ)": 1.56}, {"member": "e⁻ + Cu(nacnac)(NCMe) → Cu(NCMe) + nacnac⁻ (X = nacnac, N,N'-dimethyl-2,4-pentanediiminato)", "note": "Cu(nacnac)(NCMe) has 1 further Cu–C contact at a bonding distance (1.99 Å).", "ωB97M-V": 2.27, "PBE0-D3(BJ)": 2.34, "r²SCAN-D4": 2.65, "B2GP-PLYP-D3(BJ)": 2.64}], "agreement": {"margin": 0.05, "all methods": {"on_each_member's_sign": {"agree": 4, "disagree": 0}, "on_each_pair's_order": {"agree": 5, "disagree": 0, "too_close_to_tell": 1}}, "PBE0-D3(BJ) against ωB97M-V": {"on_each_member's_sign": {"agree": 4, "disagree": 0}, "on_each_pair's_order": {"agree": 6, "disagree": 0}, "mean_difference": -0.0025, "mean_absolute_difference_as_percent_of_the_mean_size": 2.2, "mean_absolute_difference_in_changes_between_members_as_percent_of_their_mean_size": 13.4}, "r²SCAN-D4 against ωB97M-V": {"on_each_member's_sign": {"agree": 4, "disagree": 0}, "on_each_pair's_order": {"agree": 5, "disagree": 0, "too_close_to_tell": 1}, "mean_difference": 0.185, "mean_absolute_difference_as_percent_of_the_mean_size": 10.8, "mean_absolute_difference_in_changes_between_members_as_percent_of_their_mean_size": 34.4}, "B2GP-PLYP-D3(BJ) against ωB97M-V": {"on_each_member's_sign": {"agree": 4, "disagree": 0}, "on_each_pair's_order": {"agree": 6, "disagree": 0}, "mean_difference": 0.178, "mean_absolute_difference_as_percent_of_the_mean_size": 10.3, "mean_absolute_difference_in_changes_between_members_as_percent_of_their_mean_size": 31.7}}}, {"quantity": "the threshold at 0 K of dissociative ionisation, in eV", "methods_and_checks": ["A threshold is the least energy that an electron has to bring for the parts at rest, with no barrier or resonance calculated, and a negative one means that the step gives out energy. Single points in PySCF, in a triple-zeta basis with diffuse functions (quadruple zeta for CCSD(T)), on ωB97X-D3(BJ) structures, with a shared spin–orbit shift and, unless the value is vertical, zero-point energy. A member may never have been made. Each ion has the lowest form that any start reached. Other isomers weren't searched for, and may lie lower. The check that follows covers only the members that are marked as within it. On 16 measured thresholds of dissociative ionisation (of halomethanes, three hydrides and three carbonyls), ωB97M-V is off by a mean of 0.25 eV (2.1%), which passes the limit of 3% that was set beforehand, as do its trends."], "members": [{"member": "e⁻ + CuCp(NCMe) → Cu(NCMe)⁺ + Cp + 2 e⁻ (X = Cp)", "ωB97M-V": 8.81, "PBE0-D3(BJ)": 8.9, "r²SCAN-D4": 9.31, "B2GP-PLYP-D3(BJ)": 9.07}, {"member": "e⁻ + CuCl(NCMe) → Cu(NCMe)⁺ + Cl + 2 e⁻ (X = Cl)", "ωB97M-V": 10.52, "PBE0-D3(BJ)": 10.62, "r²SCAN-D4": 11.04, "B2GP-PLYP-D3(BJ)": 10.62, "CCSD(T)": 10.64}, {"member": "e⁻ + Cu(acac)(NCMe) → Cu(NCMe)⁺ + acac + 2 e⁻ (X = acac, acetylacetonato)", "ωB97M-V": 9.54, "PBE0-D3(BJ)": 9.66, "r²SCAN-D4": 10.13, "B2GP-PLYP-D3(BJ)": 9.86}, {"member": "e⁻ + Cu(nacnac)(NCMe) → Cu(NCMe)⁺ + nacnac + 2 e⁻ (X = nacnac, N,N'-dimethyl-2,4-pentanediiminato)", "note": "Cu(nacnac)(NCMe) has 1 further Cu–C contact at a bonding distance (1.99 Å). In the reference determinant of B2GP-PLYP-D3(BJ), nacnac is a mixture of spins (⟨S²⟩ is 0.94, against 0.75 for a pure doublet), which makes B2GP-PLYP-D3(BJ) less sure.", "ωB97M-V": 9.38, "PBE0-D3(BJ)": 9.57, "r²SCAN-D4": 10.17, "B2GP-PLYP-D3(BJ)": 9.98}], "agreement": {"margin": 0.05, "all methods": {"on_each_member's_sign": {"agree": 4, "disagree": 0}, "on_each_pair's_order": {"agree": 5, "disagree": 1}}, "PBE0-D3(BJ) against ωB97M-V": {"on_each_member's_sign": {"agree": 4, "disagree": 0}, "on_each_pair's_order": {"agree": 6, "disagree": 0}, "mean_difference": 0.125, "mean_absolute_difference_as_percent_of_the_mean_size": 1.3, "mean_absolute_difference_in_changes_between_members_as_percent_of_their_mean_size": 6.0}, "r²SCAN-D4 against ωB97M-V": {"on_each_member's_sign": {"agree": 4, "disagree": 0}, "on_each_pair's_order": {"agree": 5, "disagree": 0, "too_close_to_tell": 1}, "mean_difference": 0.6, "mean_absolute_difference_as_percent_of_the_mean_size": 6.3, "mean_absolute_difference_in_changes_between_members_as_percent_of_their_mean_size": 17.8}, "B2GP-PLYP-D3(BJ) against ωB97M-V": {"on_each_member's_sign": {"agree": 4, "disagree": 0}, "on_each_pair's_order": {"agree": 5, "disagree": 1}, "mean_difference": 0.32, "mean_absolute_difference_as_percent_of_the_mean_size": 3.3, "mean_absolute_difference_in_changes_between_members_as_percent_of_their_mean_size": 29.5}}}, {"quantity": "the threshold at 0 K of dissociative attachment, with the electron on what remains, in eV", "methods_and_checks": ["A threshold is the least energy that an electron has to bring for the parts at rest, with no barrier or resonance calculated, and a negative one means that the step gives out energy. Single points in PySCF, in a triple-zeta basis with diffuse functions (quadruple zeta for CCSD(T)), on ωB97X-D3(BJ) structures, with a shared spin–orbit shift and, unless the value is vertical, zero-point energy. A member may never have been made. Each ion has the lowest form that any start reached. Other isomers weren't searched for, and may lie lower. Thresholds of attachment aren't checked against measurements."], "members": [{"member": "e⁻ + CuCp(NCMe) → Cu(NCMe)⁻ (rearranged) + Cp (X = Cp)", "note": "Cu(NCMe)⁻ has 1 stretched or broken Cu–N bond (3.07 Å), 1 stretched or broken C–C bond (3.87 Å) and 2 new Cu–C contacts at a bonding distance (1.91, 1.96 Å). So this value isn't comparable with an intact ion's. That form came from a start with a ligand already split, which anions with most other ligands didn't have.", "ωB97M-V": -0.07, "PBE0-D3(BJ)": 0.11, "r²SCAN-D4": 0.03, "B2GP-PLYP-D3(BJ)": 0.07}, {"member": "e⁻ + CuCl(NCMe) → Cu(NCMe)⁻ (rearranged) + Cl (X = Cl)", "note": "Cu(NCMe)⁻ has 1 stretched or broken Cu–N bond (3.07 Å), 1 stretched or broken C–C bond (3.87 Å) and 2 new Cu–C contacts at a bonding distance (1.91, 1.96 Å). So this value isn't comparable with an intact ion's. That form came from a start with a ligand already split, which anions with most other ligands didn't have.", "ωB97M-V": 1.64, "PBE0-D3(BJ)": 1.82, "r²SCAN-D4": 1.76, "B2GP-PLYP-D3(BJ)": 1.63, "CCSD(T)": 1.53}, {"member": "e⁻ + Cu(acac)(NCMe) → Cu(NCMe)⁻ (rearranged) + acac (X = acac, acetylacetonato)", "note": "Cu(NCMe)⁻ has 1 stretched or broken Cu–N bond (3.07 Å), 1 stretched or broken C–C bond (3.87 Å) and 2 new Cu–C contacts at a bonding distance (1.91, 1.96 Å). So this value isn't comparable with an intact ion's. That form came from a start with a ligand already split, which anions with most other ligands didn't have.", "ωB97M-V": 0.66, "PBE0-D3(BJ)": 0.86, "r²SCAN-D4": 0.85, "B2GP-PLYP-D3(BJ)": 0.86}, {"member": "e⁻ + Cu(nacnac)(NCMe) → Cu(NCMe)⁻ (rearranged) + nacnac (X = nacnac, N,N'-dimethyl-2,4-pentanediiminato)", "note": "Cu(nacnac)(NCMe) has 1 further Cu–C contact at a bonding distance (1.99 Å). Cu(NCMe)⁻ has 1 stretched or broken Cu–N bond (3.07 Å), 1 stretched or broken C–C bond (3.87 Å) and 2 new Cu–C contacts at a bonding distance (1.91, 1.96 Å). So this value isn't comparable with an intact ion's. That form came from a start with a ligand already split, which anions with most other ligands didn't have. In the reference determinant of B2GP-PLYP-D3(BJ), nacnac is a mixture of spins (⟨S²⟩ is 0.94, against 0.75 for a pure doublet), which makes B2GP-PLYP-D3(BJ) less sure.", "ωB97M-V": 0.49, "PBE0-D3(BJ)": 0.78, "r²SCAN-D4": 0.89, "B2GP-PLYP-D3(BJ)": 0.98}], "agreement": {"margin": 0.05, "all methods": {"on_each_member's_sign": {"agree": 3, "disagree": 1}, "on_each_pair's_order": {"agree": 5, "disagree": 1}}, "PBE0-D3(BJ) against ωB97M-V": {"on_each_member's_sign": {"agree": 3, "disagree": 1}, "on_each_pair's_order": {"agree": 6, "disagree": 0}, "mean_difference": 0.213, "mean_absolute_difference_as_percent_of_the_mean_size": 29.7, "mean_absolute_difference_in_changes_between_members_as_percent_of_their_mean_size": 6.6}, "r²SCAN-D4 against ωB97M-V": {"on_each_member's_sign": {"agree": 3, "disagree": 0, "too_close_to_tell": 1}, "on_each_pair's_order": {"agree": 5, "disagree": 0, "too_close_to_tell": 1}, "mean_difference": 0.203, "mean_absolute_difference_as_percent_of_the_mean_size": 28.3, "mean_absolute_difference_in_changes_between_members_as_percent_of_their_mean_size": 18.3}, "B2GP-PLYP-D3(BJ) against ωB97M-V": {"on_each_member's_sign": {"agree": 3, "disagree": 1}, "on_each_pair's_order": {"agree": 5, "disagree": 1}, "mean_difference": 0.205, "mean_absolute_difference_as_percent_of_the_mean_size": 29.4, "mean_absolute_difference_in_changes_between_members_as_percent_of_their_mean_size": 29.4}}}]}